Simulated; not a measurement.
{"material": "amorphous SiO₂/largely crystalline HfO₂ with an oxide layer of 50% Ba and 50% Sr", "family": "dipole layers between amorphous silica and largely crystalline hafnia", "design": {"dopant": "Ba", "codopant": "Sr", "share": 50}, "added_cations_1e14_per_cm2": {"Ba": 3.63, "Sr": 3.63}, "method": "Learned potentials made this structure. NEP89 quenched the two films, and PET-MAD relaxed them, and then, with every mass set to 25 u, melted the middle of the stack at 5000 K, held it at 3200 K for 4.5 ps, cooled it to 1400 K in 9 ps and then to 100 K, and relaxed it. r²SCAN at 500 eV (PAW, Γ point, dipole correction) then relaxed it for up to 12 steps, towards 0.12 eV/Å. Atoms tagged 0 stayed where the potentials put them, and those tagged 2 moved as one body. The undoped stacks' and crystalline oxides' values were calculated beforehand in the DFT code, with the same PAW files. A threshold shift is the vacuum step of a blank, which is the same stack with a layer of HfO₂, less this stack's.", "check_against_measurements": "This method missed its check: for six elements, differences between mean shifts were 0.32 V off, where 0.25 was allowed and predicting no change gives 0.44. That supports a large change's direction, and not its size. The other quantities are unchecked. No measured shift was compared for Ba. Measured with Sr alone, in other stacks: the most negative of five caps of unknown dose (Kirsch et al., Applied Physics Letters, 2008), whose shifts were 0.25 to 0.6 V in size (Sivasubramani et al., VLSI Symposium 2007).", "limits": "There is no silicon channel, gate metal or fixed charge, and the layer was put at the interface by hand. The potentials have no explicit long-range electrostatics. PET-MAD's energies favour large dipoles more than r²SCAN's do, so it probably exaggerates differences between layers. The slab's free faces can set its gap. The melt's height is fixed by an assumed volume for each oxide, which the added thickness mostly repeats.", "note": "This is one small glass. Its step scatters from glass to glass by 0.6 to 1.2 V, depending on the layer, so only the mean of many is a prediction. A state's shares are as the DFT code divides it among the atoms, and another division would give other shares.", "zero_of_the_shifts": "The blank only adds HfO₂ to HfO₂, which should shift nothing, yet its vacuum step lies 0.26 ± 0.05 V from that of the stack with no layer, for an unknown cause. So the zero of these shifts is unsure by about that much, and those from the blank were mostly more negative than the measured ones.", "threshold_shift_of_all_cells_V": {"mean": -1.174, "standard_error": 0.09, "cells": 127, "mean_from_the_stack_with_no_layer": -0.912}, "r2SCAN": {"vacuum_step_hafnia_less_silica_eV": -1.279, "slab_gap_eV": 3.273, "highest_filled_state_shares": {"Si": 0.0, "O": 0.9, "Hf": 0.02, "Sr": 0.05, "Ba": 0.03}, "lowest_empty_state_shares": {"Si": 0.0, "O": 0.4, "Hf": 0.6, "Sr": 0.0, "Ba": 0.0}, "threshold_shift_V": -1.123, "largest_force_left_eV_per_angstrom": 0.667, "dopants": {"Ba": {"effective_coordination_number": 4.97, "oxygen_bond_angstrom": 2.643, "share_of_its_oxygens_on_Si": 0.59, "share_of_its_oxygens_on_Hf": 0.41}, "Sr": {"effective_coordination_number": 4.92, "oxygen_bond_angstrom": 2.52, "share_of_its_oxygens_on_Si": 0.4, "share_of_its_oxygens_on_Hf": 0.53}}, "Si_O_Si_bridges": 44, "oxygens_on_one_Si": 8, "O_O_bonds": 0}, "structure_from_the_learned_potentials": {"cell_angstrom": [10.5, 10.5, 29.0], "elements": "Si O O O O O Si Si Si O O Si O O O O Si O Si O O Si Si O O O Si O O Si O O Si Si O Si O Si O O Si Si Si O O O O O Si O O O O O O O O O Si O O O Si O Si O Si O O O Si O Hf Hf Hf O O O O O O O O O O O O Hf Hf Hf O O Hf Hf Hf O Hf Hf O Hf Hf O O O O O Hf O O O Hf Hf O Hf O O O Hf O Hf O O O O O O O O Hf O O O O O O Hf Hf Hf O Hf O O O O O O O Sr Sr Ba Ba Ba O O Sr O Ba O Sr O", "tags": "1110001011101001010110000001010001111000110010010101001010110110100101012222112221122111111211222121212111221111211122122111122222122121222111221111111111111111", "positions_angstrom": [[8.735, 5.682, 11.221], [9.019, 5.155, 9.658], [4.915, 9.825, 9.925], [1.648, 9.165, 5.414], [3.771, 7.743, 5.036], [7.476, 1.032, 5.677], [1.262, 2.139, 12.921], [8.667, 5.42, 8.09], [6.688, 7.086, 12.487], [2.453, 2.129, 13.99], [5.718, 4.096, 10.801], [5.131, 8.196, 5.823], [0.763, 8.684, 11.303], [7.151, 5.95, 7.97], [3.136, 3.356, 6.979], [8.945, 9.006, 12.21], [9.757, 3.975, 6.068], [7.451, 6.683, 11.106], [4.71, 3.02, 6.951], [3.674, 2.489, 10.594], [2.026, 4.18, 9.25], [0.182, 9.459, 6.03], [2.316, 7.725, 5.732], [6.136, 0.165, 7.699], [9.752, 8.157, 5.692], [8.655, 4.036, 7.256], [6.038, 0.501, 6.139], [2.449, 10.149, 10.115], [9.465, 2.635, 5.262], [2.547, 3.705, 10.72], [4.958, 1.707, 6.013], [1.26, 6.576, 5.313], [10.224, 6.617, 5.878], [3.62, 9.051, 10.562], [2.033, 4.95, 15.203], [5.189, 2.78, 10.053], [5.232, 6.29, 12.454], [5.891, 5.716, 6.981], [1.317, 1.88, 8.281], [0.708, 3.971, 6.785], [6.205, 0.06, 9.359], [4.87, 4.745, 12.103], [0.189, 0.71, 8.44], [9.818, 6.382, 7.449], [7.32, 0.525, 12.655], [0.458, 9.828, 7.606], [9.933, 0.17, 5.314], [6.205, 1.522, 10.209], [9.016, 1.282, 6.03], [1.096, 0.621, 12.317], [6.062, 6.858, 5.807], [10.464, 0.439, 10.006], [9.345, 1.273, 7.651], [4.539, 5.926, 7.873], [3.55, 7.659, 9.698], [2.402, 7.455, 7.342], [9.983, 6.554, 11.778], [9.585, 5.311, 5.139], [1.091, 10.195, 10.983], [3.319, 4.852, 11.538], [4.741, 8.423, 7.394], [3.614, 8.963, 12.135], [10.255, 8.028, 12.416], [5.104, 2.772, 8.496], [7.545, 9.673, 11.82], [5.697, 9.625, 5.316], [1.774, 3.389, 7.85], [8.411, 4.466, 12.189], [5.662, 4.224, 6.381], [6.327, 8.68, 12.286], [3.788, 7.325, 8.149], [7.492, 9.919, 10.145], [4.375, 4.474, 23.524], [7.875, 9.727, 23.542], [6.124, 1.81, 22.428], [7.875, 0.695, 22.15], [2.39, 9.356, 19.622], [6.065, 2.892, 16.654], [6.126, 8.432, 23.912], [4.376, 3.221, 21.939], [7.878, 8.476, 21.957], [4.649, 8.944, 18.772], [10.45, 2.676, 13.669], [6.122, 5.621, 23.957], [6.121, 0.376, 23.964], [2.278, 2.62, 16.733], [6.132, 0.867, 20.278], [2.839, 7.796, 18.39], [6.106, 7.54, 18.059], [2.322, 2.466, 18.685], [2.839, 4.166, 19.624], [4.375, 0.694, 22.142], [4.245, 0.034, 19.894], [0.984, 5.377, 19.792], [4.374, 9.728, 23.539], [0.874, 0.695, 22.143], [0.874, 4.476, 23.53], [7.753, 5.233, 19.742], [4.377, 8.474, 21.956], [6.33, 2.407, 18.47], [7.873, 4.474, 23.528], [5.846, 4.02, 19.629], [2.624, 0.378, 23.96], [9.594, 1.296, 20.321], [4.5, 10.323, 14.957], [0.519, 3.6, 18.857], [2.626, 7.064, 22.437], [9.621, 3.182, 23.903], [7.509, 6.088, 18.046], [8.159, 3.494, 18.783], [4.406, 5.355, 20.034], [0.75, 10.341, 20.162], [9.628, 8.434, 23.913], [8.008, 10.245, 19.915], [9.6, 5.902, 20.298], [10.019, 2.015, 16.402], [7.875, 5.95, 22.144], [9.624, 1.813, 22.432], [9.862, 4.779, 15.874], [9.626, 7.065, 22.438], [2.626, 5.623, 23.957], [1.181, 6.564, 18.282], [0.91, 0.914, 18.449], [9.719, 9.219, 19.887], [2.59, 1.292, 20.413], [2.626, 3.182, 23.895], [0.87, 3.222, 21.946], [9.626, 0.377, 23.964], [2.625, 1.811, 22.426], [7.874, 3.222, 21.942], [6.138, 6.576, 20.327], [9.624, 5.622, 23.958], [0.876, 5.947, 22.143], [7.303, 8.989, 18.638], [0.875, 8.473, 21.956], [9.639, 2.166, 18.28], [0.875, 9.729, 23.538], [6.125, 7.065, 22.436], [6.123, 3.18, 23.897], [0.693, 3.48, 15.456], [7.883, 0.993, 18.243], [2.671, 6.634, 20.382], [4.376, 5.947, 22.139], [2.625, 8.435, 23.91], [7.403, 6.854, 13.865], [2.496, 8.381, 16.563], [4.273, 1.478, 18.484], [4.012, 3.69, 15.459], [0.598, 6.791, 15.827], [6.903, 10.144, 15.691], [8.766, 2.257, 11.41], [4.622, 0.848, 12.764], [5.11, 3.774, 13.336], [1.336, 3.063, 11.55], [4.068, 8.002, 14.448], [5.857, 7.895, 16.201], [7.606, 4.669, 15.022], [4.322, 6.322, 18.275], [2.334, 0.261, 15.918], [0.339, 8.081, 13.878]]}, "structure_after_r2SCAN": {"cell_angstrom": [10.5, 10.5, 29.0], "elements": "Si O O O O O Si Si Si O O Si O O O O Si O Si O O Si Si O O O Si O O Si O O Si Si O Si O Si O O Si Si Si O O O O O Si O O O O O O O O O Si O O O Si O Si O Si O O O Si O Hf Hf Hf O O O O O O O O O O O O Hf Hf Hf O O Hf Hf Hf O Hf Hf O Hf Hf O O O O O Hf O O O Hf Hf O Hf O O O Hf O Hf O O O O O O O O Hf O O O O O O Hf Hf Hf O Hf O O O O O O O Sr Sr Ba Ba Ba O O Sr O Ba O Sr O", "tags": "1110001011101001010110000001010001111000110010010101001010110110100101012222112221122111111211222121212111221111211122122111122222122121222111221111111111111111", "positions_angstrom": [[8.636, 5.472, 11.242], [8.989, 5.123, 9.655], [4.779, 9.822, 9.849], [1.648, 9.165, 5.414], [3.771, 7.743, 5.036], [7.476, 1.032, 5.677], [1.111, 1.742, 12.802], [8.667, 5.42, 8.09], [6.572, 6.866, 12.576], [2.347, 1.725, 13.773], [5.556, 3.914, 10.901], [5.131, 8.196, 5.823], [0.502, 8.426, 10.892], [7.151, 5.95, 7.97], [3.136, 3.356, 6.979], [8.831, 8.812, 12.19], [9.757, 3.975, 6.068], [7.352, 6.473, 11.209], [4.71, 3.02, 6.951], [3.553, 2.326, 10.543], [1.953, 4.127, 9.286], [0.182, 9.459, 6.03], [2.316, 7.725, 5.732], [6.136, 0.165, 7.699], [9.752, 8.157, 5.692], [8.655, 4.036, 7.256], [6.038, 0.501, 6.139], [2.289, 9.971, 9.885], [9.465, 2.635, 5.262], [2.396, 3.503, 10.73], [4.958, 1.707, 6.013], [1.26, 6.576, 5.313], [10.224, 6.617, 5.878], [3.513, 9.016, 10.452], [0.947, 4.259, 14.94], [5.081, 2.628, 10.058], [5.13, 6.038, 12.54], [5.891, 5.716, 6.981], [1.317, 1.88, 8.281], [0.708, 3.971, 6.785], [6.132, -0.035, 9.338], [4.648, 4.527, 12.149], [0.189, 0.71, 8.44], [9.818, 6.382, 7.449], [7.18, 0.337, 12.547], [0.458, 9.828, 7.606], [9.933, 0.17, 5.314], [6.136, 1.407, 10.185], [9.016, 1.282, 6.03], [1.025, 0.212, 12.207], [6.062, 6.858, 5.807], [10.367, 0.37, 9.96], [9.345, 1.273, 7.651], [4.539, 5.926, 7.873], [3.55, 7.572, 9.702], [2.402, 7.455, 7.342], [9.868, 6.327, 11.891], [9.585, 5.311, 5.139], [0.968, 9.952, 10.797], [3.108, 4.694, 11.571], [4.741, 8.423, 7.394], [3.389, 8.908, 12.009], [10.187, 7.89, 12.201], [5.104, 2.772, 8.496], [7.414, 9.466, 11.785], [5.697, 9.625, 5.316], [1.774, 3.389, 7.85], [8.314, 4.225, 12.147], [5.662, 4.224, 6.381], [6.222, 8.457, 12.32], [3.788, 7.325, 8.149], [7.355, 9.693, 10.107], [3.002, 3.189, 23.049], [6.502, 8.441, 23.067], [4.751, 0.524, 21.952], [6.502, -0.591, 21.675], [1.042, 8.259, 19.1], [4.789, 1.994, 16.252], [4.753, 7.147, 23.436], [3.003, 1.936, 21.464], [6.505, 7.19, 21.482], [3.377, 7.743, 18.432], [10.167, 1.991, 13.471], [4.749, 4.336, 23.482], [4.748, -0.91, 23.488], [1.144, 1.795, 16.347], [4.785, -0.313, 19.796], [1.553, 6.713, 17.882], [4.794, 6.367, 17.69], [0.986, 1.387, 18.236], [1.423, 3.04, 19.258], [3.002, -0.592, 21.667], [2.886, -1.103, 19.412], [-0.376, 4.363, 19.221], [3.001, 8.443, 23.064], [-0.499, -0.59, 21.668], [-0.499, 3.19, 23.054], [6.397, 4.044, 19.404], [3.004, 7.188, 21.48], [4.972, 1.277, 17.97], [6.5, 3.188, 23.052], [4.444, 2.848, 19.166], [1.251, -0.907, 23.485], [8.235, 0.145, 19.851], [3.92, 9.367, 14.835], [-0.813, 2.593, 18.276], [1.253, 5.778, 21.961], [8.248, 1.897, 23.427], [6.203, 4.932, 17.717], [6.799, 2.343, 18.44], [3.024, 4.196, 19.544], [-0.603, 9.253, 19.606], [8.254, 7.149, 23.438], [6.679, 9.144, 19.39], [8.247, 4.8, 19.837], [8.572, 1.432, 15.912], [6.502, 4.664, 21.669], [8.251, 0.527, 21.956], [8.804, 4.242, 15.533], [8.253, 5.78, 21.962], [1.253, 4.337, 23.482], [-0.126, 5.559, 17.727], [-0.469, -0.1, 17.912], [8.384, 8.114, 19.318], [1.221, 0.141, 19.926], [1.253, 1.897, 23.42], [-0.503, 1.936, 21.47], [8.253, -0.908, 23.489], [1.252, 0.526, 21.95], [6.501, 1.937, 21.467], [4.76, 5.399, 19.866], [8.251, 4.337, 23.482], [-0.497, 4.661, 21.668], [6.016, 7.869, 18.071], [-0.498, 7.187, 21.48], [8.299, 1.148, 17.773], [-0.498, 8.444, 23.063], [4.752, 5.779, 21.96], [4.75, 1.895, 23.421], [-0.4, 2.853, 15.323], [6.583, -0.122, 17.722], [1.322, 5.503, 19.891], [3.003, 4.662, 21.663], [1.252, 7.149, 23.434], [7.288, 6.717, 13.994], [1.447, 7.499, 16.147], [2.912, 0.322, 17.99], [3.008, 3.329, 15.377], [-0.484, 6.182, 15.078], [6.239, 8.7, 15.47], [8.622, 2.038, 11.296], [4.568, 0.567, 13.121], [4.66, 3.554, 13.399], [1.185, 2.78, 11.505], [3.084, 7.332, 13.909], [4.712, 6.434, 15.77], [6.477, 4.295, 15.144], [2.984, 5.129, 17.76], [1.683, -0.589, 15.326], [0.52, 7.983, 13.552]]}, "run_times": ["melt and quench of 2 cells with the learned potential PET-MAD, 64 runs (160 atoms): 2,020 to 5,320 s each on 4 vCPUs (AMD EPYC, Intel Xeon).", "r²SCAN relaxation, 127 runs (160 atoms): 115 to 1,219 s each on 16 vCPUs (AMD EPYC, Intel Xeon).", "HSE06 single point, 4 runs (160 atoms): 393 to 486 s each on 16 vCPUs (AMD EPYC)."]}